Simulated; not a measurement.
{"material": "amorphous SiO₂/largely crystalline HfO₂ with an oxide layer of 50% Ba and 50% Y, at 3.6×10¹⁴ cations/cm²", "family": "thinner and thicker dipole layers between amorphous silica and largely crystalline hafnia", "design": {"dopant": "Y", "codopant": "Ba", "share": 50, "cations": 4}, "added_cations_1e14_per_cm2": {"Ba": 1.81, "Y": 1.81}, "method": "Learned potentials made this structure. NEP89 quenched the two films, and PET-MAD relaxed them, and then, with every mass set to 25 u, melted the middle of the stack at 5000 K, held it at 3200 K for 4.5 ps, cooled it to 1400 K in 9 ps and then to 100 K, and relaxed it. r²SCAN at 500 eV (PAW, Γ point, dipole correction) then relaxed it for up to 12 steps, towards 0.12 eV/Å. Atoms tagged 0 stayed where the potentials put them, and those tagged 2 moved as one body. The undoped stacks' and crystalline oxides' values were calculated beforehand in the DFT code, with the same PAW files. A threshold shift is the vacuum step of a blank, which is the same stack with a layer of HfO₂, less this stack's. The blank's layer has as many cations as this one. What HSE06 adds to the blank is taken from a blank with eight. No cell was tested for whether bonds still join the silica to the hafnia.", "check_against_measurements": "At this dose the method failed its check. With La, Al and Y, mean shifts from the blank were 0.165 V off, where predicting no shift gives 0.166, though the three came out in the measured order. From the stack with no layer, which wasn't the check's zero, they were 0.05 V off. The measured values were interpolated or scaled from other doses, and the other elements and quantities are unchecked at this one. No measured shift was compared for Ba. Measured with Y alone, in other stacks: −0.14 V for 0.1 nm of its oxide, and −0.22 V for 0.7 nm (Zheng et al., IEEE Transactions on Electron Devices, 2022).", "limits": "There is no silicon channel, gate metal or fixed charge, and the layer was put at the interface by hand. The potentials have no explicit long-range electrostatics. PET-MAD's energies favour large dipoles more than r²SCAN's do, so it probably exaggerates differences between layers. The slab's free faces can set its gap. The melt's height is fixed by an assumed volume for each oxide, which the added thickness mostly repeats.", "note": "This is one small glass. Its step scatters from glass to glass by 0.6 to 1.2 V, depending on the layer, so only the mean of many is a prediction. A state's shares are as the DFT code divides it among the atoms, and another division would give other shares.", "zero_of_the_shifts": "The blank only adds HfO₂ to HfO₂, which should shift nothing, yet its vacuum step lies 0.21 ± 0.05 V from that of the stack with no layer, for an unknown cause. So the zero of these shifts is unsure by about that much, and those from the blank were mostly more negative than the measured ones.", "threshold_shift_of_all_cells_V": {"mean": -0.535, "standard_error": 0.074, "cells": 128, "mean_from_the_stack_with_no_layer": -0.322}, "r2SCAN": {"vacuum_step_hafnia_less_silica_eV": -0.934, "slab_gap_eV": 3.962, "highest_filled_state_shares": {"O": 0.93, "Si": 0.03, "Hf": 0.01, "Y": 0.0, "Ba": 0.03}, "lowest_empty_state_shares": {"O": 0.4, "Si": 0.0, "Hf": 0.6, "Y": 0.0, "Ba": 0.0}, "threshold_shift_V": -0.316, "largest_force_left_eV_per_angstrom": 0.199, "dopants": {"Ba": {"effective_coordination_number": 6.2, "oxygen_bond_angstrom": 2.69, "share_of_its_oxygens_on_Si": 0.5, "share_of_its_oxygens_on_Hf": 0.79}, "Y": {"effective_coordination_number": 4.68, "oxygen_bond_angstrom": 2.234, "share_of_its_oxygens_on_Si": 0.67, "share_of_its_oxygens_on_Hf": 0.67}}, "Si_O_Si_bridges": 41, "oxygens_on_one_Si": 14, "O_O_bonds": 0}, "structure_from_the_learned_potentials": {"cell_angstrom": [10.5, 10.5, 28.0], "elements": "O O Si O O O O O O Si Si Si Si O O Si O Si O O O Si Si O O Si O O Si O O O O Si O Si Si O O Si O O O O O O O O Si O O O Si O O O O Si Si Si Si O Si Si O O O O O Si O O Hf O O Hf O Hf Hf O O O Hf Hf O O Hf O Hf O Hf O O O Hf O Hf O O O O O Hf O O O O O O O O O O O O O O O O Hf O O Hf Hf O O O Hf O O Hf Hf O O O Hf O O Hf Hf O Hf Hf Hf O Y Y O O Ba O Ba O", "tags": "110010010100100011101110111010101001111001101001011001010110000100111010212121212121211122222212111112212222111211112111111211222211222212212122111111111", "positions_angstrom": [[1.727, 1.511, 12.12], [4.684, 8.378, 9.897], [0.344, 5.976, 6.202], [9.718, 9.804, 5.391], [4.026, 2.589, 11.839], [4.152, 6.838, 7.889], [7.251, 0.693, 5.275], [1.431, 4.27, 11.838], [0.529, 8.757, 7.51], [8.154, 9.262, 10.534], [0.458, 9.596, 8.882], [3.5, 6.407, 6.462], [5.468, 3.169, 12.203], [6.832, 5.11, 6.752], [0.654, 3.058, 7.934], [5.507, 4.121, 6.621], [7.128, 10.287, 9.749], [1.574, 8.25, 11.295], [7.514, 5.167, 9.092], [6.113, 8.684, 7.895], [2.577, 1.865, 9.709], [6.03, 4.565, 9.496], [0.641, 5.724, 12.041], [4.323, 5.068, 6.005], [0.754, 8.94, 12.55], [4.157, 9.199, 12.283], [6.45, 2.079, 12.939], [5.189, 3.599, 8.129], [1.047, 2.048, 9.118], [5.562, 2.706, 5.749], [9.582, 5.522, 12.0], [8.28, 10.356, 7.478], [9.552, 6.73, 14.968], [6.818, 10.139, 8.162], [4.544, 0.043, 5.359], [3.109, 1.426, 11.211], [6.844, 1.323, 14.381], [8.389, 9.692, 12.072], [7.368, 7.813, 10.449], [5.759, 1.071, 5.912], [3.595, 9.379, 7.509], [5.375, 4.455, 13.214], [6.171, 3.542, 10.763], [9.48, 6.137, 7.132], [6.11, 2.203, 15.531], [8.721, 3.647, 7.482], [3.735, 7.748, 5.5], [1.601, 9.208, 9.97], [0.486, 8.895, 5.875], [0.112, 2.483, 10.362], [9.572, 9.254, 9.72], [1.92, 6.02, 6.68], [4.563, 8.34, 8.313], [10.076, 2.535, 12.891], [1.916, 9.595, 5.431], [5.446, 5.934, 10.292], [0.292, 7.362, 5.306], [5.797, 7.485, 10.708], [9.779, 5.558, 16.095], [8.717, 0.44, 6.007], [3.476, 9.358, 5.881], [0.119, 4.393, 5.724], [10.071, 3.192, 6.718], [0.711, 2.836, 11.837], [9.642, 1.796, 6.005], [0.574, 0.648, 8.506], [5.52, 8.215, 12.183], [3.912, 0.032, 11.329], [6.542, 10.262, 14.452], [8.234, 5.179, 7.619], [8.484, 1.52, 14.563], [5.866, 0.78, 7.508], [6.464, 5.793, 21.198], [1.233, 6.363, 13.416], [4.715, 6.906, 20.907], [0.688, 7.949, 14.468], [6.462, 4.42, 22.67], [4.816, 4.533, 18.515], [1.216, 3.129, 22.298], [4.546, 10.457, 16.943], [2.966, 4.42, 22.669], [6.289, 0.374, 19.031], [8.215, 8.379, 22.294], [1.185, 6.804, 18.493], [1.217, 9.634, 20.712], [0.609, 0.968, 16.86], [8.31, 4.426, 18.667], [10.055, 5.645, 19.157], [2.963, 5.793, 21.196], [2.964, 9.67, 22.67], [9.965, 0.546, 21.194], [9.964, 4.422, 22.671], [2.965, 1.979, 22.725], [6.465, 7.229, 22.723], [3.803, 8.955, 15.55], [1.216, 4.384, 20.714], [1.143, 9.986, 18.314], [6.521, 5.736, 19.009], [10.485, 8.342, 18.229], [4.838, 7.934, 17.021], [6.625, 6.79, 15.007], [8.213, 4.384, 20.715], [8.215, 3.129, 22.298], [7.92, 0.863, 17.177], [9.965, 1.981, 22.722], [2.964, 7.229, 22.721], [4.715, 1.658, 20.908], [9.965, 7.232, 22.722], [9.742, 3.988, 15.632], [9.81, 9.418, 14.598], [5.204, 5.296, 16.69], [8.213, 9.634, 20.71], [7.889, 8.578, 16.776], [9.897, 0.228, 19.107], [2.871, 0.375, 19.082], [0.739, 5.921, 16.752], [8.214, 6.908, 20.907], [2.979, 5.507, 18.976], [2.626, 8.362, 18.522], [5.785, 1.643, 17.419], [1.866, 8.888, 15.824], [6.632, 3.28, 18.354], [9.446, 1.928, 16.412], [6.464, 0.543, 21.198], [3.726, 7.132, 14.67], [4.156, 2.813, 17.852], [9.964, 9.672, 22.664], [1.216, 8.379, 22.294], [4.714, 9.631, 20.713], [1.216, 1.661, 20.907], [6.646, 7.064, 17.307], [8.064, 9.776, 18.467], [4.716, 4.382, 20.712], [6.465, 1.979, 22.724], [6.465, 9.67, 22.669], [4.715, 8.377, 22.296], [3.048, 8.107, 11.896], [8.214, 1.66, 20.906], [2.964, 0.543, 21.198], [5.017, 5.748, 14.767], [1.214, 6.909, 20.906], [4.534, 9.295, 18.626], [9.964, 5.794, 21.198], [4.716, 3.128, 22.296], [3.98, 9.763, 13.772], [7.821, 8.587, 14.485], [9.997, 0.312, 12.98], [1.073, 6.786, 10.855], [6.481, 8.398, 18.857], [8.266, 4.283, 13.455], [9.504, 3.013, 18.091], [1.608, 3.016, 18.501], [8.399, 5.701, 17.048]]}, "structure_after_r2SCAN": {"cell_angstrom": [10.5, 10.5, 28.0], "elements": "O O Si O O O O O O Si Si Si Si O O Si O Si O O O Si Si O O Si O O Si O O O O Si O Si Si O O Si O O O O O O O O Si O O O Si O O O O Si Si Si Si O Si Si O O O O O Si O O Hf O O Hf O Hf Hf O O O Hf Hf O O Hf O Hf O Hf O O O Hf O Hf O O O O O Hf O O O O O O O O O O O O O O O O Hf O O Hf Hf O O O Hf O O Hf Hf O O O Hf O O Hf Hf O Hf Hf Hf O Y Y O O Ba O Ba O", "tags": "110010010100100011101110111010101001111001101001011001010110000100111010212121212121211122222212111112212222111211112111111211222211222212212122111111111", "positions_angstrom": [[1.677, 1.332, 12.072], [4.676, 8.405, 9.892], [0.344, 5.976, 6.202], [9.718, 9.804, 5.391], [3.864, 2.578, 11.74], [4.152, 6.838, 7.889], [7.251, 0.693, 5.275], [1.468, 4.099, 11.881], [0.529, 8.757, 7.51], [8.136, 9.269, 10.506], [0.458, 9.596, 8.882], [3.5, 6.407, 6.462], [5.255, 3.229, 12.108], [6.832, 5.11, 6.752], [0.654, 3.058, 7.934], [5.507, 4.121, 6.621], [7.102, 10.293, 9.743], [1.481, 8.127, 11.318], [7.488, 5.168, 9.078], [6.113, 8.684, 7.895], [2.55, 1.801, 9.661], [5.993, 4.584, 9.451], [0.491, 5.465, 11.831], [4.323, 5.068, 6.005], [0.648, 8.734, 12.602], [4.05, 9.129, 12.256], [6.237, 2.14, 12.804], [5.189, 3.599, 8.129], [1.02, 2.044, 9.123], [5.562, 2.706, 5.749], [9.562, 4.985, 11.369], [8.28, 10.356, 7.478], [8.783, 6.516, 14.588], [6.818, 10.139, 8.162], [4.544, 0.043, 5.359], [3.046, 1.333, 11.158], [6.505, 1.301, 14.204], [8.343, 9.692, 12.036], [7.343, 7.813, 10.462], [5.759, 1.071, 5.912], [3.595, 9.379, 7.509], [5.078, 4.514, 13.091], [6.061, 3.577, 10.722], [9.48, 6.137, 7.132], [5.661, 2.107, 15.337], [8.721, 3.647, 7.482], [3.735, 7.748, 5.5], [1.526, 9.134, 10.013], [0.486, 8.895, 5.875], [0.08, 2.407, 10.376], [9.537, 9.247, 9.675], [1.92, 6.02, 6.68], [4.563, 8.34, 8.313], [10.083, 2.359, 12.968], [1.916, 9.595, 5.431], [5.41, 5.957, 10.239], [0.292, 7.362, 5.306], [5.768, 7.488, 10.689], [9.043, 5.532, 15.861], [8.717, 0.44, 6.007], [3.476, 9.358, 5.881], [0.119, 4.393, 5.724], [10.071, 3.192, 6.718], [0.678, 2.685, 11.869], [9.642, 1.796, 6.005], [0.574, 0.648, 8.506], [5.456, 8.171, 12.189], [3.904, -0.024, 11.316], [6.204, 10.255, 14.124], [8.234, 5.179, 7.619], [8.133, 1.482, 14.437], [5.866, 0.78, 7.508], [5.781, 5.754, 20.986], [0.59, 6.058, 13.338], [4.032, 6.867, 20.695], [0.226, 7.612, 14.513], [5.779, 4.381, 22.458], [4.156, 4.493, 18.278], [0.533, 3.09, 22.086], [3.955, 10.382, 16.745], [2.283, 4.381, 22.457], [5.616, 0.344, 18.829], [7.532, 8.34, 22.082], [0.501, 6.796, 18.307], [0.534, 9.596, 20.5], [0.019, 0.936, 16.649], [7.627, 4.386, 18.466], [9.395, 5.619, 18.917], [2.28, 5.754, 20.984], [2.281, 9.631, 22.458], [9.282, 0.507, 20.982], [9.282, 4.384, 22.459], [2.282, 1.94, 22.513], [5.782, 7.19, 22.511], [3.192, 8.831, 15.458], [0.533, 4.345, 20.503], [0.509, 9.924, 18.096], [5.838, 5.708, 18.802], [9.777, 8.319, 18.109], [4.107, 7.819, 16.97], [5.798, 7.01, 14.902], [7.53, 4.345, 20.504], [7.532, 3.09, 22.086], [7.307, 0.809, 17.014], [9.282, 1.942, 22.51], [2.281, 7.19, 22.509], [4.032, 1.619, 20.696], [9.282, 7.193, 22.51], [9.177, 3.946, 15.55], [9.401, 9.11, 14.534], [4.59, 5.231, 16.449], [7.53, 9.595, 20.498], [7.291, 8.525, 16.592], [9.264, 0.223, 18.889], [2.207, 0.354, 18.865], [-0.01, 6.186, 16.384], [7.531, 6.87, 20.695], [2.291, 5.446, 18.73], [1.936, 8.313, 18.414], [5.172, 1.593, 17.201], [1.272, 8.902, 15.789], [5.969, 3.242, 18.157], [8.855, 1.896, 16.325], [5.781, 0.504, 20.986], [2.88, 6.98, 14.618], [3.524, 2.778, 17.584], [9.281, 9.633, 22.452], [0.533, 8.34, 22.082], [4.031, 9.592, 20.501], [0.533, 1.622, 20.696], [5.992, 7.063, 17.114], [7.463, 9.716, 18.263], [4.033, 4.343, 20.501], [5.782, 1.94, 22.512], [5.782, 9.631, 22.457], [4.032, 8.338, 22.085], [3.001, 7.992, 11.812], [7.531, 1.621, 20.695], [2.281, 0.504, 20.987], [4.384, 5.754, 14.572], [0.531, 6.87, 20.694], [3.9, 9.269, 18.457], [9.281, 5.756, 20.987], [4.033, 3.089, 22.084], [3.683, 9.603, 13.733], [7.337, 8.499, 14.229], [9.947, 0.127, 13.126], [1.039, 6.654, 10.838], [5.848, 8.379, 18.663], [8.17, 4.13, 13.053], [8.862, 2.98, 18.002], [0.999, 2.942, 18.324], [7.703, 5.665, 16.83]]}, "run_times": ["melt and quench of 2 cells with the learned potential PET-MAD, 64 runs (153 atoms): 1,870 to 5,090 s each on 4 vCPUs (AMD EPYC, Intel Xeon).", "r²SCAN relaxation, 128 runs (153 atoms): 103 to 1,250 s each on 16 vCPUs (AMD EPYC, Intel Xeon).", "HSE06 single point, 4 runs (153 atoms): 381 to 768 s each on 16 vCPUs (AMD EPYC, Intel Xeon)."]}